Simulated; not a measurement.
{"material": "amorphous SiO₂/largely crystalline HfO₂ with an oxide layer of 50% Dy and 50% V", "family": "dipole layers between amorphous silica and largely crystalline hafnia", "design": {"dopant": "Dy", "codopant": "V", "share": 50}, "added_cations_1e14_per_cm2": {"Dy": 3.63, "V": 3.63}, "method": "Learned potentials made this structure. NEP89 quenched the two films, and PET-MAD relaxed them, and then, with every mass set to 25 u, melted the middle of the stack at 5000 K, held it at 3200 K for 4.5 ps, cooled it to 1400 K in 9 ps and then to 100 K, and relaxed it. r²SCAN in our DFT code at 500 eV (PAW, Γ point, dipole correction) then relaxed it for up to 12 steps, towards 0.12 eV/Å. Atoms tagged 0 stayed where the potentials put them, and those tagged 2 moved as one body. The undoped stacks' and crystalline oxides' values were calculated beforehand in our DFT code, with the same PAW files. A threshold shift is the vacuum step of a blank, which is the same stack with a layer of HfO₂, less this stack's. The learned potential is poor for open 4f shells, so it melted Y in place of Dy, and only the DFT relaxation tells the two apart. There Dy is trivalent, with its 4f electrons held in the core, so their levels are left out of the gap.", "check_against_measurements": "This method missed its check: for six elements, differences between mean shifts were 0.32 V off, where 0.25 was allowed and predicting no change gives 0.44. That supports a large change's direction, and not its size. The other quantities are unchecked. Measured with Dy alone, in other stacks: about −0.25 V from a 1 nm cap, of which an unknown share reached the interface (Van Elshocht et al., Journal of Vacuum Science and Technology B 27, 209, 2009). No measured shift was compared for V.", "limits": "There is no silicon channel, gate metal or fixed charge, and the layer was put at the interface by hand. The potentials have no explicit long-range electrostatics. PET-MAD's energies favour large dipoles more than r²SCAN's do, so it probably exaggerates differences between layers. The slab's free faces can set its gap. The melt's height is fixed by an assumed volume for each oxide, which the added thickness mostly repeats.", "note": "This is one small glass. Its step scatters from glass to glass by 0.6 to 1.2 V, depending on the layer, so only the mean of many is a prediction. A state's shares are as our DFT code divides it among the atoms, and another division would give other shares.", "caution": "Some of these results are doubtful; see the notes after them.", "zero_of_the_shifts": "The blank only adds HfO₂ to HfO₂, which should shift nothing, yet its vacuum step lies 0.26 ± 0.05 V from that of the stack with no layer, for an unknown cause. So the zero of these shifts is unsure by about that much, and those from the blank were mostly more negative than the measured ones.", "threshold_shift_of_all_cells_V": {"mean": -0.297, "standard_error": 0.083, "cells": 126, "mean_from_the_stack_with_no_layer": -0.037}, "r2SCAN": {"vacuum_step_hafnia_less_silica_eV": -2.618, "slab_gap_eV": 2.094, "highest_filled_state_shares": {"O": 0.96, "Si": 0.03, "Hf": 0.01, "V": 0.0, "Dy": 0.0}, "lowest_empty_state_shares": {"O": 0.26, "Si": 0.0, "Hf": 0.03, "V": 0.7, "Dy": 0.01}, "threshold_shift_V": 1.65, "largest_force_left_eV_per_angstrom": 0.697, "dopants": {"Dy": {"effective_coordination_number": 5.41, "oxygen_bond_angstrom": 2.265, "share_of_its_oxygens_on_Si": 0.16, "share_of_its_oxygens_on_Hf": 0.74}, "V": {"effective_coordination_number": 3.93, "oxygen_bond_angstrom": 1.719, "share_of_its_oxygens_on_Si": 0.12, "share_of_its_oxygens_on_Hf": 0.56}}, "Si_O_Si_bridges": 44, "oxygens_on_one_Si": 8, "O_O_bonds": 0}, "structure_from_the_learned_potentials": {"cell_angstrom": [10.5, 10.5, 30.0], "elements": "O O O Si O O Si O O Si Si Si O O Si Si O Si O Si O Si Si Si O O Si O Si O O O Si Si O O Si O O Si O O Si O O O O O O O O O O Si O Si Si O O Si O O O O O O O O Si O O O O Hf Hf O O O O O O O O Hf Hf O O Hf O O O Hf O O O O Hf Hf O O O O Hf O Hf O O O Hf O Hf Hf O O O O O Hf Hf Hf O O O Hf Hf O O Hf O Hf O O O Hf O Hf O O O O Hf O Hf O V O V Dy O O Dy V O O Dy O O O Dy O O O O O O O V O", "tags": "011011110011110001000010000011011101011110111101000011001110011110001010212112212221211212111111112222111222212212111221122122111222221121122211111111111111111111111111", "positions_angstrom": [[9.99, 1.163, 5.556], [6.849, 1.212, 11.108], [4.868, 5.93, 12.72], [6.334, 0.602, 7.345], [10.249, 8.177, 9.477], [7.749, 5.393, 12.528], [9.634, 3.664, 14.003], [0.446, 9.392, 11.533], [8.33, 4.993, 8.048], [7.31, 4.896, 9.312], [10.431, 1.94, 9.501], [4.192, 8.845, 9.918], [8.346, 9.537, 10.74], [10.366, 3.315, 10.33], [10.016, 8.405, 7.936], [2.273, 7.023, 7.166], [2.165, 5.665, 6.267], [7.735, 6.713, 11.618], [5.89, 4.426, 8.632], [10.462, 2.546, 6.345], [2.137, 4.033, 8.337], [7.879, 7.685, 6.122], [4.459, 4.499, 12.073], [8.198, 4.75, 6.431], [9.816, 9.944, 7.435], [5.176, 10.099, 6.793], [4.969, 8.501, 7.015], [7.59, 0.715, 6.327], [7.464, 3.854, 12.065], [7.284, 6.319, 10.09], [8.616, 7.689, 7.56], [4.186, 1.976, 11.156], [0.718, 3.94, 11.556], [9.686, 8.651, 10.903], [2.608, 6.528, 8.691], [7.728, 3.816, 10.451], [9.007, 10.452, 6.11], [1.484, 2.661, 12.135], [3.897, 4.741, 10.523], [7.772, 0.383, 10.076], [5.069, 10.01, 10.616], [3.49, 7.952, 6.571], [5.064, 7.447, 12.296], [9.203, 7.365, 11.736], [8.997, 1.293, 9.711], [5.17, 0.755, 13.106], [8.546, 9.016, 5.358], [10.45, 4.558, 12.875], [6.987, 0.029, 8.71], [0.841, 7.789, 7.215], [8.214, 6.169, 5.588], [1.482, 3.083, 5.984], [4.154, 7.656, 11.005], [5.311, 0.87, 11.477], [6.249, 7.796, 6.277], [5.566, 3.624, 7.233], [2.576, 5.113, 9.575], [6.63, 7.778, 12.128], [1.091, 0.913, 9.957], [2.477, 4.132, 6.752], [10.492, 2.224, 7.927], [8.455, 2.953, 13.022], [4.577, 8.357, 13.561], [2.658, 9.38, 9.77], [5.865, 3.641, 12.249], [5.664, 2.043, 7.545], [4.088, 3.887, 6.605], [4.992, 8.235, 8.604], [1.699, 10.196, 10.853], [6.736, 4.058, 6.184], [1.464, 5.164, 10.766], [9.41, 3.754, 6.001], [3.542, 0.434, 22.628], [8.226, 0.437, 20.427], [2.129, 5.691, 23.113], [7.866, 3.982, 19.148], [7.481, 9.076, 21.066], [8.75, 2.192, 24.592], [8.752, 9.188, 24.593], [0.627, 4.318, 19.149], [1.014, 0.441, 22.827], [6.265, 3.942, 22.828], [0.692, 9.192, 24.639], [3.094, 1.811, 12.853], [10.046, 0.44, 24.22], [3.223, 0.236, 19.204], [4.394, 9.464, 16.019], [2.13, 9.19, 23.113], [5.063, 5.557, 19.725], [8.751, 5.692, 24.595], [8.3, 7.377, 19.321], [9.452, 3.783, 20.446], [7.492, 2.334, 21.048], [5.995, 0.331, 19.758], [10.033, 1.815, 20.44], [6.605, 5.476, 17.112], [2.93, 7.559, 20.315], [7.877, 3.898, 16.824], [8.793, 7.435, 22.635], [3.5, 9.188, 24.586], [8.794, 0.436, 22.636], [0.691, 2.192, 24.64], [4.654, 5.992, 17.692], [1.96, 9.19, 20.974], [1.062, 0.436, 19.989], [6.266, 0.443, 22.827], [3.54, 3.938, 22.629], [1.012, 3.941, 22.825], [4.793, 7.441, 24.214], [8.92, 8.778, 16.84], [7.382, 9.192, 23.12], [2.128, 2.192, 23.112], [9.963, 9.671, 20.389], [5.939, 2.191, 24.641], [9.898, 5.633, 20.969], [7.156, 5.715, 21.118], [8.424, 0.517, 18.477], [4.793, 0.44, 24.213], [10.046, 3.94, 24.219], [4.328, 0.877, 20.675], [2.254, 1.968, 20.905], [1.015, 7.44, 22.826], [6.266, 7.442, 22.829], [6.303, 4.02, 20.407], [4.793, 3.94, 24.214], [5.94, 5.69, 24.641], [9.298, 5.81, 17.453], [7.784, 7.195, 17.292], [4.127, 6.633, 15.785], [7.38, 2.192, 23.119], [3.498, 2.189, 24.583], [3.5, 5.692, 24.584], [0.693, 5.69, 24.639], [10.045, 7.44, 24.218], [3.462, 7.515, 18.402], [9.756, 7.565, 20.622], [3.542, 7.436, 22.628], [0.603, 0.64, 18.035], [4.722, 8.537, 20.482], [8.79, 3.939, 22.636], [7.381, 5.692, 23.121], [5.94, 9.193, 24.64], [6.414, 7.469, 20.354], [6.568, 2.669, 16.212], [0.407, 5.749, 18.121], [3.437, 3.935, 13.197], [8.369, 10.409, 16.896], [2.848, 3.933, 19.803], [4.729, 2.792, 20.269], [8.759, 4.42, 15.142], [4.826, 9.542, 18.228], [4.93, 8.04, 15.222], [3.446, 1.978, 14.918], [2.527, 0.046, 12.174], [5.419, 1.153, 15.193], [2.419, 5.743, 20.958], [6.103, 7.745, 18.321], [0.328, 2.899, 14.894], [2.52, 3.886, 15.469], [6.555, 7.772, 15.602], [6.693, 10.383, 16.611], [9.608, 2.911, 17.513], [3.62, 4.369, 17.66], [0.752, 7.159, 19.178], [1.386, 5.623, 16.829], [1.713, 2.641, 17.041], [0.24, 1.891, 16.83], [9.368, 0.823, 15.87]]}, "structure_after_r2SCAN": {"cell_angstrom": [10.5, 10.5, 30.0], "elements": "O O O Si O O Si O O Si Si Si O O Si Si O Si O Si O Si Si Si O O Si O Si O O O Si Si O O Si O O Si O O Si O O O O O O O O O O Si O Si Si O O Si O O O O O O O O Si O O O O Hf Hf O O O O O O O O Hf Hf O O Hf O O O Hf O O O O Hf Hf O O O O Hf O Hf O O O Hf O Hf Hf O O O O O Hf Hf Hf O O O Hf Hf O O Hf O Hf O O O Hf O Hf O O O O Hf O Hf O V O V Dy O O Dy V O O Dy O O O Dy O O O O O O O V O", "tags": "011011110011110001000010000011011101011110111101000011001110011110001010212112212221211212111111112222111222212212111221122122111222221121122211111111111111111111111111", "positions_angstrom": [[9.99, 1.163, 5.556], [6.749, 1.225, 11.065], [4.754, 5.955, 12.719], [6.334, 0.602, 7.345], [10.208, 8.198, 9.489], [7.649, 5.384, 12.489], [9.453, 3.737, 13.9], [0.36, 9.428, 11.527], [8.33, 4.993, 8.048], [7.31, 4.896, 9.312], [10.392, 1.95, 9.489], [4.108, 8.848, 9.845], [8.26, 9.537, 10.768], [10.319, 3.355, 10.272], [10.016, 8.405, 7.936], [2.273, 7.023, 7.166], [2.165, 5.665, 6.267], [7.67, 6.722, 11.601], [5.89, 4.426, 8.632], [10.462, 2.546, 6.345], [2.137, 4.033, 8.337], [7.879, 7.685, 6.122], [4.38, 4.519, 12.049], [8.198, 4.75, 6.431], [9.816, 9.944, 7.435], [5.176, 10.099, 6.793], [4.969, 8.501, 7.015], [7.59, 0.715, 6.327], [7.361, 3.847, 12.016], [7.257, 6.325, 10.073], [8.616, 7.689, 7.56], [4.071, 2.031, 11.048], [0.61, 3.994, 11.517], [9.608, 8.666, 10.9], [2.608, 6.528, 8.691], [7.689, 3.796, 10.431], [9.007, 10.452, 6.11], [1.311, 2.71, 12.186], [3.862, 4.756, 10.5], [7.729, 0.392, 10.083], [4.935, 10.044, 10.547], [3.49, 7.952, 6.571], [4.97, 7.442, 12.192], [9.138, 7.369, 11.734], [8.981, 1.286, 9.773], [5.02, 0.821, 13.007], [8.546, 9.016, 5.358], [10.312, 4.63, 12.812], [6.987, 0.029, 8.71], [0.841, 7.789, 7.215], [8.214, 6.169, 5.588], [1.482, 3.083, 5.984], [4.081, 7.61, 10.885], [5.195, 0.919, 11.376], [6.249, 7.796, 6.277], [5.566, 3.624, 7.233], [2.545, 5.116, 9.556], [6.54, 7.767, 12.102], [1.064, 0.941, 9.952], [2.477, 4.132, 6.752], [10.492, 2.224, 7.927], [8.369, 2.924, 12.924], [4.382, 8.492, 13.324], [2.555, 9.337, 9.708], [5.771, 3.648, 12.232], [5.664, 2.043, 7.545], [4.088, 3.887, 6.605], [4.992, 8.235, 8.604], [1.62, 10.171, 10.786], [6.736, 4.058, 6.184], [1.437, 5.179, 10.764], [9.41, 3.754, 6.001], [2.888, 0.492, 22.32], [7.57, 0.493, 20.069], [1.475, 5.748, 22.805], [7.348, 4.049, 18.853], [6.836, 9.16, 20.748], [8.096, 2.25, 24.285], [8.098, 9.246, 24.286], [-0.064, 4.427, 18.888], [0.36, 0.499, 22.52], [5.611, 4.0, 22.52], [0.038, 9.249, 24.332], [2.937, 1.805, 12.74], [9.392, 0.498, 23.912], [2.553, 0.294, 19.047], [4.221, 9.702, 15.857], [1.476, 9.248, 22.806], [4.667, 5.75, 19.358], [8.097, 5.75, 24.287], [7.766, 7.378, 19.07], [8.874, 3.899, 20.229], [6.798, 2.385, 20.734], [5.288, 0.424, 19.412], [9.422, 1.931, 20.182], [6.173, 5.639, 16.829], [2.315, 7.562, 20.03], [7.466, 4.058, 16.61], [8.139, 7.493, 22.328], [2.846, 9.246, 24.278], [8.14, 0.494, 22.329], [0.038, 2.249, 24.333], [4.218, 6.132, 17.358], [1.302, 9.185, 20.703], [0.435, 0.499, 19.803], [5.612, 0.501, 22.52], [2.886, 3.996, 22.322], [0.358, 3.998, 22.517], [4.139, 7.498, 23.907], [8.792, 8.721, 16.705], [6.728, 9.25, 22.813], [1.474, 2.25, 22.805], [9.327, 9.761, 20.144], [5.286, 2.249, 24.333], [9.403, 5.735, 20.789], [6.629, 5.723, 20.822], [7.871, 0.466, 18.157], [4.139, 0.498, 23.906], [9.392, 3.998, 23.911], [3.7, 1.09, 20.389], [1.642, 2.087, 20.609], [0.361, 7.498, 22.519], [5.613, 7.5, 22.522], [5.726, 4.096, 20.042], [4.139, 3.998, 23.906], [5.286, 5.748, 24.334], [8.824, 5.931, 17.116], [7.344, 7.378, 17.013], [3.744, 6.914, 15.523], [6.726, 2.25, 22.812], [2.844, 2.247, 24.276], [2.846, 5.75, 24.277], [0.039, 5.747, 24.332], [9.392, 7.498, 23.911], [2.908, 7.572, 18.114], [9.192, 7.65, 20.378], [2.888, 7.494, 22.32], [0.06, 0.682, 17.851], [4.131, 8.495, 20.18], [8.137, 3.997, 22.329], [6.727, 5.749, 22.814], [5.286, 9.251, 24.333], [5.849, 7.489, 20.01], [6.194, 2.776, 16.08], [-0.132, 5.878, 17.887], [3.353, 3.935, 13.165], [8.352, 10.386, 16.563], [2.147, 3.911, 19.15], [4.081, 2.971, 19.833], [8.492, 4.454, 14.979], [4.06, 9.541, 18.068], [4.659, 8.251, 14.988], [3.123, 1.918, 14.82], [2.474, 0.017, 12.096], [5.188, 1.197, 15.078], [1.9, 5.731, 20.559], [5.608, 7.947, 17.981], [0.129, 3.019, 14.849], [2.251, 3.836, 15.26], [6.263, 7.828, 15.271], [6.855, 10.346, 15.841], [9.167, 2.916, 17.223], [3.334, 4.439, 17.271], [0.206, 7.259, 18.949], [1.036, 5.645, 16.8], [1.388, 2.729, 17.06], [-0.106, 1.987, 16.64], [9.437, 0.769, 15.547]]}, "notes_on_the_results": {"known_limit": "Where our DFT code holds a lanthanide's 4f shell in the core, it uses pslibrary's PAW files with an added f projector. That projector was set by agreement with VASP, so a repeat in VASP isn't wholly independent. "}, "run_times": ["melt and quench of 2 cells with the learned potential PET-MAD, 64 runs (168 atoms): 2,543 to 5,725 s each on 4 vCPUs (AMD EPYC, Intel Xeon).", "r²SCAN relaxation in our DFT code, 128 runs (168 atoms): 115 to 1,198 s each on 16 vCPUs (AMD EPYC, Intel Xeon).", "HSE06 single point in our DFT code, 4 runs (168 atoms): 693 to 1,513 s each on 16 vCPUs (AMD EPYC, Intel Xeon)."]}